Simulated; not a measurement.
{"title": "Selective deposition: a molecule's loss from a full layer of SiMe₃(NMe₂) [(dimethylamino)trimethylsilane] on bare Ru(0001), by heat", "notation": "A star marks what is bound to the surface. Where an atom or a bond is called the face's, it may be the layer's.", "scope": "Only a few sorts of loss were searched, and “the by-product” is whatever leaves the layer. The molecule's going back as it came isn't among them. What a scission leaves on the metal wasn't followed further.", "series": [{"series": "Selective deposition: a molecule's loss from a layer of SiMe₃(NMe₂) [(dimethylamino)trimethylsilane] on each surface, by heat", "what_changes": "the surface"}, {"series": "Selective deposition: a molecule's loss from a layer of each inhibitor on bare Ru(0001), by heat", "what_changes": "the inhibitor"}], "method": {"slab": "The slab was cut from the bulk crystal, with 4 atomic layers. The lowest 2 are held at the bulk's places. Its pattern was then repeated in a wider cell. It carries a layer of SiC₅H₁₄N from SiMe₃(NMe₂), held by C–Ru and N–Ru bonds (SiMe₃(NMe₂) → SiC₅H₁₄N* + ½ H₂), with 3 in the cell, or 1.9 per nm². Learned potentials proposed that packing, and it's full by our own criterion. For each sort of loss up to three molecules were tried, from the half that the potential finds better held (or the nearest pairs, for a disulfide), and the easiest is given. A weaker one may go sooner, and the last ones later. For this record DFT relaxed all but the 50 held atoms of the slab's 163 (Ru₁₀₀Si₃C₁₅H₄₂N₃), in a periodic cell of 13.49 by 13.49 Å at 120° (1.57 nm²) that is 27.5 Å high.", "dft": "Plane-wave PAW DFT, with a cutoff of 510 eV (around which the plane waves fade out), a 2×2 mesh of k-points shifted from Γ by 0.5 and 0.5 of a step, Gaussian smearing of 0.2 eV and a dipole correction. Structures were converged on r²SCAN+rVV10's own forces, to 0.03 eV/Å unless a doubt says otherwise, by our optimiser, in which a learned potential only chooses the next point. Each energy is then a single point with a search for lower electronic states, magnetic ones included. The values in optB88-vdW, rev-vdW-DF2 and RPBE are such single points on r²SCAN+rVV10's structures, and not those methods' own minima or saddles. RPBE has no dispersion term, so can put a state that dispersion binds, as it does a large adsorbed molecule, far too high.", "search_for_reactions": "The sorts of reaction were chosen by rule, from the molecule's groups and the face's sites. Each was searched with the potential PET-MAD (PET-MAD-S 1.6, learned from r²SCAN without spin), with D3(BJ) added, from many conformers at a few sites of each kind, by climbing from half-made bonds and by driving them. DFT followed the likeliest paths of the likeliest sorts, going by their tops and by how firmly their products are held. A product is its own path's unless its outcome says otherwise, and a lower one may lie at another site. A saddle has a negative curvature in DFT, and was followed down on both sides. No barrier was searched for between the layer and a path's own start. A lower path, or another reaction altogether, may exist.", "warnings": "The optimiser's points go through the program's interface for dynamics, which can warn of a trajectory's energy whenever the search jumps to an unrelated structure. A real change of electronic state at a given structure shows against its single point, and is then listed as a doubt.", "states": "All of these are r²SCAN+rVV10's, unless a key names another method. An atom's number is its place in the cell, and a bonded neighbour is any atom within about 1.3 times the sum of the covalent radii, which at a saddle can be a mere contact. Energies count from the surface before the step, with any arriving gas far away. An imaginary wavenumber is from DFT's curvature along a direction that the optimiser's model gave, so its size is a lower limit. The dipole is the whole cell's, and is positive where its positive end is on top. Lists of vibrations hold the other atoms still, and so can give a smaller imaginary one. Positions are those of the molecule and the atoms that hold it, with the vacuum along +z."}, "known_errors": ["This method's transition states missed our check against measurements: r²SCAN+rVV10 put 18 of 19, mostly of small molecules on silicon and metals, lower against the gas than experiments do, and was off by 0.38 eV on average (76% of their mean size, or 3.7 decades in a rate at 250 °C), and rev-vdW-DF2 by 0.30 eV (59%). A second check judged r²SCAN+rVV10's mean errors by pass marks that we fixed beforehand. Its measurements are mostly of small molecules, and its desorptions mostly of weakly bound ones, near 200 K. The 55 free-energy barriers to desorption from metals were 22% off, mostly too high, which passes, but is no better than guessing one value for all (rev-vdW-DF2 was 30% off, mostly too low, and misses). Without Au and Ag r²SCAN+rVV10's error is 32%, which would miss. The 31 on bare oxides and graphite were 18% off, which passes (rev-vdW-DF2 was 29% off, and misses). The 20 prefactors of desorption were 1.5 decades off, mostly too high, which only just passes, but is no better than guessing one value for all. The 16 free-energy barriers to a first reaction on metals were 26% off, mostly too low, which misses (rev-vdW-DF2 was 26% off, mostly too low, and misses). The 14 free-energy barriers to a layer's decomposition on metals were 51% off, mostly too high, which misses, and is no better than guessing one value for all (rev-vdW-DF2 was 50% off, and misses). The worst was four times too high, in a perfect layer that left its fragments no free site, and 3 more layers gave no value. The 10 chances that a precursor reacts at a collision were 4.2 decades off, too high in 8, which misses, and is no better than guessing one value for all (rev-vdW-DF2 was 4.0 decades off, too high in 8, and misses). About half of those references are our estimates from the dose that saturates a face, whereas the calculation is for its best site. The 12 chances that H₂ or CH₄ reacts at a collision with a metal were 1.6 decades off, too high in 12, which passes (rev-vdW-DF2 was 1.0 decades off, too high in 10, and passes). The 43 full layers' densities were 27% off, which misses. On metals the outcome was right for 42 of 43 molecules that react on heating, and 18 of 27 that leave whole, which misses. Another 5 of its slowest cases hadn't ended. No rate was checked for a precursor of Mo, Ru or Hf, on a native oxide, or for any precursor on a layer.", "Outside the rates, energies are electronic ones, extrapolated to no smearing, with no zero-point, thermal or entropy terms and no spin–orbit coupling. They hold for this slab and coverage, and the slab's size wasn't varied for this case.", "The layer is one small, perfect patch, and its neighbours' rearranging adds noise to every energy. A molecule beside a gap, a step or an earlier loss may go much sooner. One that has made further bonds to the face or to its neighbours, which this layer leaves out, may go much later.", "These are calculated steps on ideal slabs, and no forecast of whether or where a film grows, even where the methods agree. A rule that we built on such steps called 22 of 50 published cases of selective deposition rightly (44%), where always saying “no selectivity” gets 25."], "doubts": ["Only the scission of one of each molecule's Si–C bonds was searched. Its other bonds may part far sooner.", "Some of these results are doubtful; see the notes after them."], "reactions": [{"sort": "Si–C scission", "equation": "C₅H₁₄NSi* → CH₂* + C₄H₁₂NSi*", "reacting_bonds": {"where_the_path's_search_began": "with the Si brought to a Ru atom bonded to one C and nine Ru, for the second molecule that was tried", "bonds_to_break": ["Si101–C102"], "pairs_that_the_search_drew_together": ["Si101–Ru78"], "bonds_free_to_break_or_stay": ["N114–Ru98"]}, "outcome": "One saddle was found on the path. DFT relaxed another start to a lower form of the product than the path's end, and that gives the reaction energy. This path wasn't joined to it.", "doubts": ["Some of these results are doubtful; see the notes after them."], "values": [{"quantity": "energy of the highest saddle, from the surface before it", "eV": {"r²SCAN+rVV10": 0.25, "optB88-vdW": 0.3, "rev-vdW-DF2": 0.23, "RPBE": 0.37}, "agreement": "The slab's 3 methods with dispersion agree on the sign, and span 0.07 eV, or 28% of r²SCAN+rVV10's value. RPBE, without dispersion, has the same sign as r²SCAN+rVV10."}, {"quantity": "reaction energy with all the products on the surface, from the surface before it", "eV": {"r²SCAN+rVV10": -0.73, "optB88-vdW": -0.59, "rev-vdW-DF2": -0.68, "RPBE": -0.42}, "agreement": "The slab's 3 methods with dispersion agree on the sign, and span 0.14 eV, or 19% of r²SCAN+rVV10's value. RPBE, without dispersion, has the same sign as r²SCAN+rVV10."}], "states": [{"state": "the path's start", "is": "a minimum", "energy_eV": 0.0, "lengths_Å": {"Si101–C102": 1.86, "Si101–Ru78": 3.67, "N114–Ru98": 2.34}}, {"state": "the saddle", "is": "a saddle", "energy_eV": 0.25, "lengths_Å": {"Si101–C102": 2.05, "Si101–Ru78": 3.62, "N114–Ru98": 2.26}, "imaginary_wavenumber_per_cm": 136, "bonded_neighbours_Å": {"Ru78": "H104 1.98, C102 2.25, 9 Ru at 2.55 to 2.78", "Ru98": "N114 2.26, 9 Ru at 2.63 to 2.78", "Si101": "N114 1.83, C105 1.90, C109 1.91, C102 2.05, Ru99 2.62", "C102": "H103 1.10, H104 1.14, Si101 2.05, Ru99 2.10, Ru78 2.25, Ru79 2.28", "N114": "C113 1.48, C115 1.48, Si101 1.83, Ru98 2.26"}, "bader_charges_e": {"Ru78": 0.06, "Ru98": 0.11, "Si101": 2.68, "C102": -0.94, "N114": -1.39}, "work_function_eV": 3.12, "dipole_e_Å": 1.78}, {"state": "the path's end", "is": "a minimum", "energy_eV": -0.25, "lengths_Å": {"Si101–C102": 2.79, "Si101–Ru78": 3.85, "N114–Ru98": 2.24}, "bonded_neighbours_Å": {"Ru78": "H104 1.84, C102 2.22, 9 Ru at 2.57 to 2.80", "Ru98": "N114 2.24, 9 Ru at 2.62 to 2.80", "Si101": "N114 1.85, C109 1.90, C105 1.91, Ru99 2.38, Ru94 2.75", "C102": "H103 1.09, H104 1.19, Ru79 2.02, Ru99 2.08, Ru78 2.22", "N114": "C115 1.47, C113 1.47, Si101 1.85, Ru98 2.24"}, "bader_charges_e": {"Ru78": 0.09, "Ru98": 0.13, "Si101": 2.27, "C102": -0.5, "N114": -1.38}, "work_function_eV": 3.12, "dipole_e_Å": 1.78, "other_bonds_since_the_reactants": "Ru94–Si101 and Ru99–Si101 formed"}, {"state": "the products together on the surface", "bonded_neighbours_Å": {"Ru78": "9 Ru at 2.54 to 2.78", "Ru98": "N114 2.22, 9 Ru at 2.63 to 2.78", "Si101": "N114 1.85, C109 1.90, C105 1.90, Ru99 2.38", "C102": "H103 1.10, H104 1.20, Ru100 2.03, Ru99 2.08, Ru79 2.18", "N114": "C113 1.47, C115 1.47, Si101 1.85, Ru98 2.22"}, "bader_charges_e": {"Ru78": -0.03, "Ru98": 0.1, "Si101": 2.33, "C102": -0.52, "N114": -1.38}, "work_function_eV": 3.19, "dipole_e_Å": 1.72}], "vibrations_at_its_top": {"method": "r²SCAN+rVV10, harmonic, with imaginary wavenumbers written as negative", "moving_atoms": "C3H8RuSi", "zero_point_energy_less_the_reactants_eV": -0.03, "wavenumbers_per_cm": [3095, 3082, 3068, 3019, 2996, 2994, 2896, 2528, 1455, 1449, 1425, 1397, 1343, 1261, 1249, 860, 836, 802, 761, 739, 716, 653, 628, 585, 527, 441, 370, 321, 291, 281, 231, 209, 196, 178, 169, 155, 145, 83, -139]}, "positions_Å": {"the saddle": "Ru78 6.71 0.82 12.30; Ru79 4.08 0.75 12.32; Ru98 8.15 -1.56 12.41; Ru99 5.41 -1.55 12.42; Si101 6.30 -1.69 14.88; C102 5.46 -0.08 13.93; H103 4.64 0.25 14.59; H104 6.33 0.59 14.23; C105 6.00 -3.51 15.34; C109 5.93 -0.97 16.60; C113 8.69 -0.28 15.25; N114 8.11 -1.51 14.67; C115 8.88 -2.63 15.25", "the products together on the surface": "Ru78 6.77 0.83 12.31; Ru79 4.03 0.79 12.31; Ru98 8.16 -1.58 12.41; Ru99 5.43 -1.56 12.50; Ru100 2.68 -1.55 12.35; Si101 6.49 -1.44 14.63; C102 3.95 -0.83 13.76; H103 3.72 -1.18 14.78; H104 4.05 0.34 14.04; C105 5.84 -2.74 15.86; C109 6.35 0.19 15.60; C113 9.19 -0.70 15.21; N114 8.31 -1.72 14.62; C115 8.76 -3.02 15.12"}, "notes_on_the_results": {"doubts": ["Another proposed path, which might be lower, came to nothing in DFT. The path has a hump, at which no saddle was found."]}}], "rates": {"about": "Rates are by transition-state theory, from each named method's energies on r²SCAN+rVV10's structures, with a value for each temperature. The spread is the range of the methods' logarithms. rev-vdW-DF2 and optB88-vdW are close kin, so their agreement shows little. Gases are ideal, with their translation, rigid rotation, symmetry number and spin. Calculated vibrations are r²SCAN+rVV10's harmonic ones, of the whole molecule and of the surface's light atoms that it engages. A small imaginary one counts as real, and any under 50 cm⁻¹ is raised to that. Estimated vibrations come from a rule of ours, which turns a gas's rigid motions into soft vibrations and is fitted to calculated ones, so their prefactors are only typical ones. On 919 calculated states, most of them outside that fit, it misses the free energy's thermal part by 12% on average (about 13-fold in a rate at 280 °C), and by far more with bulky ligands, so it's shifted to match a like calculated state where there is one. “At once” marks a constant over kT/h, about 10¹³ s⁻¹, where this theory fails and no spread is given. A reaction's rate is how fast an unreacted site is converted for good, if that were its only reaction. A product can fall back until its by-product leaves, or until a further step uses it up, which is assumed to take a second. Only the time that a site spends unreacted is counted, so a rate can exceed that step's. Tunnelling, other conformers and a weakly bound molecule's free gliding are left out, so the spread isn't the whole error. These are single steps on an ideal face, and not rates of growth.", "celsius": [150, 250, 350, 450], "reactions": [{"equation": "C₅H₁₄NSi* → CH₂* + C₄H₁₂NSi*", "note": "By r²SCAN+rVV10 at 250 °C its product mostly falls back, so its rate rests on the assumed further step, and would be higher if that is quicker, as when its parts move apart on the metal or one of them desorbs.", "vibrations": "calculated and estimated", "over_its_transition_state": {"log10_prefactor_per_second_at_250_C": 12.9, "arrhenius_activation_energy_eV_at_250_C": {"r²SCAN+rVV10": 0.24, "rev-vdW-DF2": 0.22, "optB88-vdW": 0.29}, "log10_rate_constant_per_second": {"r²SCAN+rVV10": [10.1, 10.6, 11.0, 11.2], "rev-vdW-DF2": [10.3, 10.8, 11.1, 11.4], "optB88-vdW": [9.4, 10.1, 10.5, 10.8], "spread": [0.9, 0.7, 0.6, 0.6]}}, "log10_reverse_rate_constant_per_second": {"r²SCAN+rVV10": [0.0, 2.6, 4.3, 5.6], "rev-vdW-DF2": [0.9, 3.3, 4.9, 6.1], "optB88-vdW": [1.0, 3.4, 5.0, 6.2], "spread": [1.0, 0.8, 0.7, 0.6]}, "log10_rate_of_first_reaching_its_product_per_site_per_second": {"r²SCAN+rVV10": [10.1, 10.6, 11.0, 11.2], "rev-vdW-DF2": [10.3, 10.8, 11.1, 11.4], "optB88-vdW": [9.4, 10.1, 10.5, 10.8], "spread": [0.9, 0.7, 0.6, 0.6]}, "log10_rate_per_site_per_second": {"r²SCAN+rVV10": [9.8, 8.0, 6.6, 5.6], "rev-vdW-DF2": [9.4, 7.5, 6.2, 5.3], "optB88-vdW": [8.3, 6.6, 5.5, 4.6], "spread": [1.5, 1.4, 1.1, 1.0]}}]}, "notes_on_the_results": {"doubts": ["In C₅H₁₄NSi* → CH₂* + C₄H₁₂NSi* nothing was followed to the gas. Its products were reached by no joined path, and may still lie far above their lowest places. So the molecule may decompose nearly as fast as it crosses that top."]}, "run_times": ["r²SCAN+rVV10 relaxation, with the learned potential PET-MAD choosing the steps, 3 runs (163 atoms): 251 to 586 s each on 16 vCPUs (AMD EPYC, Intel Xeon).", "r²SCAN+rVV10 single point, with a search for lower electronic states, 6 runs (163 atoms): 2,212 to 5,242 s each on 16 vCPUs (AMD EPYC, Intel Xeon).", "search for the step's paths with the learned potential PET-MAD and D3(BJ) (163 atoms): 3,841 s on 32 vCPUs (AMD EPYC).", "r²SCAN+rVV10 search for saddles and their ends in the DFT code, with the learned potential PET-MAD choosing the steps (163 atoms): 41,956 s on 16 vCPUs (Intel Xeon).", "rev-vdW-DF2 single point, with a search for lower electronic states, 2 runs (163 atoms): 1,082 to 1,132 s each on 16 vCPUs (AMD EPYC, Intel Xeon).", "optB88-vdW single point, with a search for lower electronic states, 2 runs (163 atoms): 1,089 to 1,243 s each on 16 vCPUs (AMD EPYC, Intel Xeon).", "RPBE single point, with a search for lower electronic states, 2 runs (163 atoms): 670 to 996 s each on 16 vCPUs (AMD EPYC, Intel Xeon).", "rev-vdW-DF2 single points on 2 structures in the DFT code, with a search for lower electronic states (163 atoms): 1,861 s on 16 vCPUs (Intel Xeon).", "optB88-vdW single points on 2 structures in the DFT code, with a search for lower electronic states (163 atoms): 3,859 s on 16 vCPUs (Intel Xeon).", "RPBE single points on 2 structures in the DFT code, with a search for lower electronic states (163 atoms): 3,996 s on 16 vCPUs (Intel Xeon).", "r²SCAN+rVV10 force constants by finite differences in the DFT code, 4 runs (163 atoms): 539 to 13,680 s each on 16 vCPUs (Intel Xeon)."]}